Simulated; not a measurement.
{"formula": "Y8GaAs3Se4", "space_group": "R-3m", "property": "optical response and colour of a metal", "method": {"name": "r²SCAN", "program": "dft", "known_error": "In our tests on 21 metals, its reflectance near 633 nm missed the measured one by 4 percentage points in the median, but by 19 to 28 in copper, TiN and AuAl₂, and in an earlier test by 38 in VN."}, "notes": ["The spectrum is that of independent particles, without local fields or spin–orbit coupling. The free electrons' damping isn't calculated, but taken as 0.1 eV. The transitions between bands are smeared by 0.1 eV, and their lifetimes, which would smooth peaks and dips, are left out.", "A reflectance is a flat surface's at normal incidence, and the colour is that of its mirror reflection in daylight. They and ε are means over polarisations. The film is free-standing and has that mean ε, and the sunlight is AM1.5G. The sphere is far smaller than the wavelength, and a value for a range is a mean over photon energy. The dip is the lowest clear local minimum from 390 to 750 nm, and its place is only rough.", "The lowest plasmon is taken as the first energy at which ε₁ rises through zero with an ε₂ under 2, or under 5 if that zero is sharp. The strongest peak of energy loss can lie far higher. Over 8 eV ε₁ often grazes zero, so the plasmon can be many eV wide, and another zero could have counted. Its energy hasn't been tested against measurement."], "values": {"unscreened_plasma_energy_of_free_electrons_eV": 3.45, "least_unscreened_plasma_energy_over_polarisations_eV": 3.38, "polarisation_of_plasmon_and_onset": "none, as they are those of the mean ε", "lowest_plasmon_eV": 16.38, "interband_onset_eV": null, "reflectance_percent": {"450 nm": 31, "550 nm": 23, "633 nm": 23, "650 nm": 24}, "permittivity_at_633_nm": {"ε1": 3.2, "ε2": 4.8}, "dip_in_reflectance": {"wavelength_nm": 600, "reflectance_percent": 23}, "interband_ε2": {"0.5 eV": 9.8, "0.75 eV": 9.8, "1 eV": 11, "1.25 eV": 9.6, "1.5 eV": 7.4, "2 eV": 4.6, "3 eV": 7.7, "5 eV": 7.6}, "colour_CIELAB": {"L*": 56, "a*": 4, "b*": -11, "C*": 11}, "sunlight_absorbed_by_an_opaque_piece_percent": 64, "daylight_through_a_10_nm_film_percent": 61, "width_of_hyperbolic_range_eV": 0.0, "absorption_of_a_small_sphere_in_water_um2_per_um3": {"400 to 700 nm": 14, "700 to 1350 nm": 13}, "mean_interband_ε2_from_800_to_2500_nm": 9.4}, "structure": {"cell": {"a": 8.221, "c": 20.206}, "sites": [["Y", "6c", 0, 0, 0.2545], ["Y", "18h", 0.1644, 0.8356, 0.079], ["Ga", "3a", 0, 0, 0], ["As", "9e", 0.5, 0, 0], ["Se", "3b", 0, 0, 0.5], ["Se", "9d", 0.5, 0, 0.5]], "relaxed_in": "r²SCAN", "starting_structure": "a calculated one from the Alexandria database"}, "ground_state": {"method": "r²SCAN", "program": "dft", "energy_above_hull_meV_per_atom": 8, "magnetic_order": "none"}, "notes_on_the_results": {"notes": ["The free electrons' plasma energy is 3.45 eV (3.5 across c and 3.4 along c). The mean ε₁ first rises through zero at 1.37 eV, but with an ε₂ of 8.5 that is too damped to count as a plasmon. The lowest zero that is sharp, or has little loss, is the plasmon at 16.38 eV.", "Up to 8 eV, the mean ε₂ of the transitions between bands has local peaks of 11 at 1.0 eV, 8.0 at 2.9 eV and 8.1 at 4.3 eV. It is already over 1 at 0.3 eV, the lowest energy that is looked at, so no onset is given. A clear window, in which it stays under 1 just above the plasmon, is looked for only where the plasmon lies under 5 eV.", "At 633 nm, depending on the polarisation, it reflects 22% across c and 25% along c, a contrast of 2 points by the unrounded values.", "Between 0.5 and 5 eV, a small sphere of it in water absorbs with its most prominent peak at 1.75 eV, where its cross-section for each volume is 18 μm² per μm³ and ε is 1.2 + 5.9i for the polarisation that absorbs most. By 5 eV that cross-section has risen further, to 41. The sphere's plasmon needs ε₁ near −3.5 and a small ε₂.", "From 6.54 eV to 7.00 eV, ε₁ is negative for one polarisation and positive for another, and that is the widest of several such stretches. But to count as hyperbolic it has to be larger in size than ε₂ in both, and no such range is 0.05 eV wide. Within that stretch it comes nearest at 6.74 eV, where ε is −1.0 + 7.9i across c and 0.93 + 7.6i along c."]}, "run_times": {"this_property": ["r²SCAN single point with independent-particle optics (16 atoms, 196 k-points, 256 bands, k·p interpolation between the k-points): 3.5 min on 4 vCPUs (AMD EPYC)."]}}